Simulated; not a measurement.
{"formula": "TlBr", "space_group": "Pm-3m", "property": "the optical frequencies, with the atoms that move in each", "method": {"name": "lattice dynamics at Γ, starting from the crystal as relaxed in r²SCAN+D4", "program": "our DFT code", "run_in": "r²SCAN+D4", "as_run": ["Our DFT code calculated the vibrations at Γ from displacements in r²SCAN+D4, for the relaxed crystal."], "in_general": "The harmonic frequencies at the zone centre of the primitive cell are calculated in the ground state's own method and magnetic order, for a metal or an insulator. They leave out the longitudinal shift, anharmonicity and the rest of the zone, so they can't show that a crystal is stable. Against 15 or more crystals' measurements, r²SCAN's and HSE06's highest frequency was typically 2 or 3% off, more if soft. Our DFT code gives the force constants, or VASP the forces on displaced atoms, from which our own scripts take them. The scripts impose the crystal's symmetry and the acoustic sum rule, and find the modes."}, "notes": ["Our DFT code calculated the vibrations at Γ from displacements in r²SCAN+D4, for the relaxed crystal."], "values": {"lowest_optical_vibration_at_Γ_in_cm⁻¹": 35, "highest_vibration_at_Γ_without_the_longitudinal_shift_in_cm⁻¹": 35}, "structure": {"cell": {"a": 3.991}, "sites": [["Tl", "1a", 0, 0, 0], ["Br", "1b", 0.5, 0.5, 0.5]], "relaxed_in": "r²SCAN+D4", "starting_structure": "a measured one from the Crystallography Open Database"}, "notes_on_the_results": {"notes": ["Optical vibrations at Γ in cm⁻¹: 35 (×3). Its kinetic energy is 72% Br and 28% Tl. In a polar crystal these are the transverse frequencies.", "Each element's frequency in cm⁻¹, if one of its atoms moved in every primitive cell, all in step, with the other atoms held, as a root mean square over sites and directions: Tl 18 and Br 29. That leaves out the forces between an atom and its own copies, the nearest 4.0 Å away, so an atom that moved alone could be far faster. The root mean square of all the frequencies at Γ, with the three acoustic ones as zero, is 24 cm⁻¹."]}, "run_times": {"this_calculation": ["Our DFT code, r²SCAN+D4 finite-difference Γ-point phonons with their ground state (2 atoms, 256 k-points): 3 s on 4 vCPUs (Intel Xeon)."]}}